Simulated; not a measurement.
{"material": "amorphous Al₃₅Ti₃₅La₃₀ oxide", "family": "amorphous high-κ oxides", "design": {"base": "La", "second": "Al", "second_percent": 35, "third": "Ti", "third_percent": 35, "fourth": null, "fourth_percent": 0, "nitrogen": 0}, "nominal_atomic_percent": {"Al": 13.08, "La": 11.21, "O": 62.62, "Ti": 13.08}, "method": "One cell of this glass, which learned potentials quenched from the melt and DFT then relaxed. One cell's values scatter about the glass's. Springs kept the hot anions from pairing. So fast a quench leaves more disorder than a real glass has, and the composition may really crystallise or unmix. VASP then calculated the cells in r²SCAN+rVV10 at one k-point, without spin. A cell counts as relaxed if no force is over 0.15 eV/Å. A learned potential proposes how the ions follow a strain or a field, and directions in which it slides are pinned. That can leave one cell's modulus a fifth too high. The moduli are Voigt's averages, an upper bound. Neighbours are counted within 1.32 times the cation's usual distance to its three nearest anions, and their means are over the cations. The mean bond length averages each kind of bond's median. The formation energy is from the elements' crystals and molecules, whose runs had their own cutoff and k-meshes, with no correction. The electrons' responses are plain r²SCAN's. The spectrum is of independent electrons on a finer mesh, with the empty bands raised by HSE06's shift. Tauc's line is fitted where α is 30,000 to 200,000 per cm, and no gap is given where it ends well below the cells' lowest transitions. The index is at 633 nm, from ε∞ in a finite field, with that spectrum's dispersion.", "check_against_measurements": {"summary": "Against measurements on dense films and bulk glasses of oxides and oxynitrides, this method's mean error, and its root-mean-square error in a change, were: density 1% low and 5% (45 cases); Young's modulus 18% low and 21% (29 cases); index 1% high and 3% (34 cases); dielectric constant κ 3% low and 37% (76 cases); Tauc gap 13% low and 23% (31 cases, and 1 with no value). Over amorphous materials of all sorts, they were 1% high and 2% for 50 bond lengths, and 1% high and 13% for 53 coordination numbers. No formation energy or thermal conductivity was compared.", "properties": {"density": {"bar": "met", "least_change_taken_as_resolved": "12%"}, "Young's modulus": {"bar": "missed, with an error in a change of 21% (23% among films), against a bar of 11% and 64% for predicting no change", "least_change_taken_as_resolved": "26%"}, "refractive index": {"bar": "missed, with an error in a change of 4.1% among films, against a bar of 3.5% and 19% for predicting no change", "least_change_taken_as_resolved": "7%"}, "dielectric constant κ": {"bar": "missed, with an error in a change of 37% (45% among films), against a bar of 15% and 90% for predicting no change", "least_change_taken_as_resolved": "57%"}, "Tauc gap": {"bar": "missed, with an error in a change of 23%, against a bar of 9% and 39% for predicting no change", "least_change_taken_as_resolved": "26%"}, "mean bond length": {"bar": "missed, with an error in a change of 2.7% among films, against a bar of 2% and 22% for predicting no change", "least_change_taken_as_resolved": "4%"}, "mean coordination number": {"bar": "missed, with an error in a change of 13% (15% among films), against a bar of 10% and 69% for predicting no change", "least_change_taken_as_resolved": "17%"}}}, "known_limit": "In the comparison with measurements, five of nine films with much La or Zr had a calculated κ of 1.6 to 1.8 times the measured one, though two of LaLuO₃ had a third too little. So a rise in κ that comes from adding either may not be real.", "atoms_in_the_cell": {"Al": 13, "La": 11, "O": 62, "Ti": 13}, "density_g_per_cm3": 4.429, "youngs_modulus_gpa": 91.881, "mean_coordination": 5.486, "mean_bond_length_angstrom": 2.106, "formation_energy_ev_per_atom": -3.424, "static_dielectric_constant": 16.621, "refractive_index": 2.0, "tauc_gap_ev": 4.443, "bulk_modulus_gpa": 88.548, "shear_modulus_gpa": 34.618, "electronic_dielectric_constant": 3.858, "hse06_gap_between_levels_at_gamma_ev": 4.268, "failures": [], "structure_from_the_learned_potential": {"cubic_cell_side_angstrom": 10.961, "positions_angstrom": {"Al": [[6.726, 3.74, 9.748], [2.323, 7.498, 9.652], [7.527, 3.635, 6.835], [6.524, 4.89, 1.621], [1.592, 3.621, 6.524], [1.861, 4.957, 0.725], [2.661, 1.937, 1.03], [9.78, 7.459, 3.153], [3.737, 4.309, 2.817], [5.798, 1.741, 6.556], [1.954, 10.712, 9.643], [0.013, 7.637, 7.636], [4.471, 5.518, 10.826]], "La": [[1.659, 6.549, 4.574], [10.258, 4.208, 8.876], [4.853, 5.819, 7.172], [3.51, 2.766, 8.721], [9.533, 4.232, 1.955], [1.478, 10.48, 5.84], [4.685, 9.448, 7.767], [2.136, 9.238, 2.005], [9.164, 1.649, 4.66], [7.954, 10.334, 1.974], [4.781, 0.496, 3.776]], "O": [[5.905, 0.521, 1.488], [10.09, 10.901, 5.931], [6.427, 2.0, 9.88], [0.947, 1.901, 1.457], [6.483, 6.435, 2.493], [0.594, 4.95, 5.935], [2.168, 5.081, 2.469], [9.392, 3.552, 6.453], [9.788, 5.986, 4.137], [9.882, 2.946, 10.803], [10.433, 9.285, 8.18], [6.269, 0.427, 7.638], [4.785, 4.6, 1.398], [3.61, 7.277, 5.676], [2.122, 9.112, 10.355], [6.234, 7.547, 8.401], [8.766, 0.276, 10.863], [2.831, 6.216, 10.849], [9.774, 6.374, 7.244], [7.379, 10.915, 4.221], [3.115, 9.664, 4.187], [4.315, 9.104, 0.88], [6.161, 7.226, 4.928], [0.846, 0.444, 3.7], [5.38, 9.584, 5.505], [7.048, 8.644, 0.674], [9.294, 1.463, 2.137], [2.651, 3.501, 0.08], [3.816, 7.471, 2.833], [7.434, 4.342, 0.288], [0.316, 0.268, 10.184], [4.335, 1.245, 5.824], [7.945, 9.03, 6.407], [0.489, 7.989, 3.107], [7.935, 4.041, 8.526], [5.064, 4.515, 9.534], [0.91, 8.11, 6.225], [8.571, 8.606, 3.605], [3.143, 0.946, 10.399], [2.528, 10.717, 7.996], [5.589, 10.327, 9.823], [7.473, 5.102, 5.785], [3.132, 4.346, 6.98], [8.052, 9.359, 9.256], [3.161, 2.618, 2.797], [0.195, 5.301, 0.248], [5.906, 9.092, 3.076], [5.685, 6.759, 0.004], [8.749, 6.684, 9.908], [10.747, 3.182, 3.65], [1.16, 3.064, 8.149], [4.789, 4.784, 4.188], [8.801, 0.614, 8.326], [0.634, 7.03, 9.211], [7.249, 2.237, 5.717], [7.39, 4.218, 3.042], [3.538, 7.419, 8.443], [5.727, 3.311, 7.362], [1.664, 2.283, 5.385], [9.431, 6.677, 1.598], [3.268, 0.342, 1.762], [10.239, 8.826, 0.221]], "Ti": [[7.151, 7.753, 9.875], [1.288, 2.151, 3.569], [6.47, 5.512, 4.23], [10.177, 6.968, 10.916], [4.651, 10.821, 0.425], [9.081, 10.171, 7.211], [5.607, 7.923, 1.633], [4.449, 8.229, 4.408], [10.297, 1.434, 0.591], [9.766, 10.025, 9.903], [7.079, 0.451, 9.281], [7.147, 9.127, 4.795], [9.668, 5.273, 5.827]]}}, "structure_relaxed_by_dft": {"cubic_cell_side_angstrom": 10.941, "positions_angstrom": {"Al": [[6.715, 3.715, 9.744], [2.316, 7.468, 9.637], [7.52, 3.617, 6.828], [6.512, 4.884, 1.63], [1.579, 3.615, 6.508], [1.853, 4.942, 0.735], [2.656, 1.937, 1.017], [9.755, 7.439, 3.134], [3.735, 4.302, 2.826], [5.776, 1.733, 6.536], [1.954, 10.684, 9.628], [0.016, 7.629, 7.617], [4.456, 5.511, 10.808]], "La": [[1.666, 6.552, 4.575], [10.245, 4.254, 8.853], [4.866, 5.787, 7.153], [3.509, 2.753, 8.694], [9.502, 4.204, 1.931], [1.494, 10.504, 5.826], [4.661, 9.388, 7.736], [2.142, 9.195, 1.998], [9.157, 1.658, 4.641], [7.937, 10.344, 1.981], [4.774, 0.489, 3.769]], "O": [[5.893, 0.53, 1.492], [10.091, 10.913, 5.935], [6.399, 1.979, 9.874], [0.941, 1.91, 1.439], [6.476, 6.428, 2.495], [0.589, 4.949, 5.927], [2.153, 5.049, 2.483], [9.373, 3.544, 6.437], [9.761, 5.98, 4.125], [9.86, 2.956, 10.763], [10.41, 9.26, 8.177], [6.237, 0.422, 7.623], [4.775, 4.607, 1.407], [3.629, 7.28, 5.684], [2.123, 9.085, 10.34], [6.238, 7.522, 8.37], [8.759, 0.277, 10.841], [2.819, 6.213, 10.853], [9.747, 6.384, 7.22], [7.366, 10.903, 4.218], [3.105, 9.64, 4.182], [4.32, 9.082, 0.885], [6.172, 7.227, 4.917], [0.831, 0.45, 3.682], [5.381, 9.579, 5.486], [7.056, 8.632, 0.672], [9.276, 1.485, 2.116], [2.66, 3.502, 0.074], [3.776, 7.446, 2.842], [7.419, 4.323, 0.303], [0.316, 0.256, 10.156], [4.3, 1.251, 5.816], [7.939, 9.011, 6.406], [0.495, 7.935, 3.066], [7.921, 4.02, 8.519], [5.06, 4.504, 9.522], [0.911, 8.117, 6.208], [8.571, 8.609, 3.588], [3.123, 0.947, 10.377], [2.542, 10.686, 7.983], [5.561, 10.282, 9.799], [7.449, 5.097, 5.799], [3.12, 4.335, 6.96], [8.03, 9.344, 9.25], [3.169, 2.607, 2.78], [0.193, 5.296, 0.26], [5.894, 9.074, 3.071], [5.682, 6.745, 10.939], [8.739, 6.659, 9.877], [10.728, 3.194, 3.636], [1.145, 3.062, 8.131], [4.77, 4.803, 4.201], [8.775, 0.608, 8.319], [0.638, 6.992, 9.176], [7.231, 2.227, 5.706], [7.363, 4.206, 3.057], [3.542, 7.375, 8.439], [5.714, 3.3, 7.352], [1.647, 2.283, 5.364], [9.369, 6.649, 1.594], [3.258, 0.34, 1.751], [10.249, 8.804, 0.246]], "Ti": [[7.147, 7.727, 9.848], [1.286, 2.157, 3.545], [6.463, 5.513, 4.233], [10.146, 6.953, 10.919], [4.642, 10.803, 0.427], [9.076, 10.161, 7.198], [5.628, 7.918, 1.61], [4.442, 8.217, 4.388], [10.273, 1.439, 0.561], [9.751, 9.985, 9.897], [7.047, 0.428, 9.256], [7.145, 9.112, 4.793], [9.639, 5.275, 5.81]]}}, "run_times": ["melt and quench on the learned potential PET-MAD-S 1.6 (with VASP's single points, to correct its pressure), 6 runs (99 atoms): 6,549 to 7,319 s each on 4 vCPUs (AMD EPYC).", "r²SCAN+rVV10 relaxation in VASP, 6 runs (99 atoms): 606 to 2,196 s each on 16 vCPUs (AMD EPYC, Intel Xeon).", "r²SCAN response to a field in VASP, 4 runs (99 atoms): 2,703 to 3,509 s each on 16 vCPUs (AMD EPYC, Intel Xeon).", "r²SCAN+rVV10 force constants in VASP, 4 runs (99 atoms): 586 to 1,634 s each on 16 vCPUs (AMD EPYC, Intel Xeon).", "r²SCAN+rVV10 elastic constants in VASP, 6 runs (99 atoms): 1,277 to 1,969 s each on 16 vCPUs (AMD EPYC, Intel Xeon).", "HSE06 levels in VASP, 4 runs (99 atoms): 256 to 488 s each on 16 vCPUs (AMD EPYC, Intel Xeon).", "r²SCAN optical spectrum in VASP, 4 runs (99 atoms): 947 to 1,177 s each on 16 vCPUs (AMD EPYC, Intel Xeon).", "r²SCAN response to a field in VASP (again, by damped steps, as the Born charges had missed their sum rule) (99 atoms): 2,221 s on 16 vCPUs (Intel Xeon)."]}